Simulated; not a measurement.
{"formula": "CeHBr2", "space_group": "P6_3/mmc", "property": "magnetic ground state among collinear orders", "method": {"name": "r²SCAN+rVV10", "program": "dft", "known_error": "On compounds of Ce, Yb and the actinides in our tests, it told rightly whether a magnet has a net moment or is an antiferromagnet in 29 of 41, and gave moments to 30 of 43 that have no magnetic order. Its competing phases and elements may have used any of our builds. Put on one zero, their energies agreed within 0.13 meV per atom in nine of ten, but about one magnetic run in fifty ended in another state."}, "notes": ["The moments are spins alone, and a site's is that within a sphere whose radius is about 0.4 of its atom's shortest bond.", "r²SCAN leaves the 4f electron of trivalent Ce at the Fermi level, which can make an insulator a metal. A partly filled 4f shell has several states in r²SCAN, and a calculation can end in one that is up to 0.1 eV per atom above the lowest.", "The moment on Ce is the spin alone, without the orbital moment, which opposes the spin and is usually larger."], "caution": "Some of these results are doubtful; see the notes after them.", "values": {"magnetic_order": "antiferromagnetic", "kind_of_order_is_decided_in_this_method": false, "net_moment_μB_per_formula_unit": 0.0, "site_moments_μB": {"Ce": [0.93, -0.93]}, "list_of_orders": [{"order": "the ground state's order (spins opposed in 2/3 of the Ce–Ce pairs at 4.02 Å, 1/3 at 6.96 Å and all at 7.00 Å)", "energy_meV_per_magnetic_atom": -131}, {"order": "spins opposed in 2/3 of the Ce–Ce pairs at 4.02 Å, 2/3 at 6.96 Å and none at 7.00 Å", "energy_meV_per_magnetic_atom": -130}, {"order": "spins opposed in 2/3 of the Ce–Ce pairs at 4.02 Å, 2/3 at 6.96 Å and half at 7.00 Å", "energy_meV_per_magnetic_atom": -130}, {"order": "spins opposed in 2/3 of the Ce–Ce pairs at 4.02 Å, 2/3 at 6.96 Å and all at 7.00 Å", "energy_meV_per_magnetic_atom": -1.8}, {"order": "parallel spins", "energy_meV_per_magnetic_atom": 0}]}, "structure": {"cell": {"a": 4.034, "c": 13.953}, "sites": [["Ce", "2b", 0, 0, 0.25], ["H", "2c", "1/3", "2/3", 0.25], ["Br", "4f", "1/3", "2/3", 0.6108]], "relaxed_in": "r²SCAN+rVV10", "starting_structure": "a calculated one, made by putting other elements into a structure from the Materials Project or the Crystallography Open Database and relaxing it with the learned potential PET-OMat"}, "ground_state": {"method": "r²SCAN+rVV10", "program": "dft", "energy_above_hull_meV_per_atom": 0}, "notes_on_the_results": {"notes": ["By their coarse meshes of k-points, the list's energies can be several meV off.", "The magnetic order is undecided, since the states that were compared may fill their orbitals differently. The values are for the one that ends lowest. Spins are opposed in 2/3 of the Ce–Ce pairs at 4.03 Å.", "This is the lowest state found from 14 collinear starts. The list's distances and energies, per Ce, are from rougher runs with fewer k-points, on the structure relaxed from parallel spins. With the two compared states relaxed and with the full k-points, this state lies 134 meV per Ce below parallel spins. The list leaves out further states, from 0.0 up.", "In our runs on such 4f spins, the parallel order and the best opposed one mostly lie within a few meV, so a difference this large probably comes from another filling of the 4f orbitals. So the order is in doubt.", "In its magnetic order, a distortion strains the crystal by up to 0.4% and shifts atoms by up to 0.01 Å, which is averaged out in the structure that is given.", "Beside the open 4f shell of trivalent Ce, the gap in r²SCAN+rVV10 usually opens at the 4f levels, and one of this size was typically a third of HSE06's in our tests."]}}